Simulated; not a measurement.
{"formula": "PtS2", "space_group": "P2_1/c", "property": "effective masses", "method": {"name": "r²SCAN+rVV10 without spin–orbit coupling or phonons, as the bare bands' conductivity masses, averaged over each edge's carriers at 300 K", "program": "The DFT code and BoltzTraP2 26.3.1", "known_error": "In our tests against HSE06 with spin–orbit coupling, r²SCAN's mean masses were 8% off for the electrons of 12 semiconductors and 13% off for the holes of nine, which were mostly too light."}, "notes": ["The layers lie in the bc plane.", "A carrier's mass is the harmonic mean over directions.", "The distance to the next band is the least at one k-point, among the states within 0.1 eV of the edge.", "Spin–orbit coupling on its heavy atoms can change the masses markedly.", "Spin–orbit coupling splits a degenerate valence top, and can make the holes' density-of-states mass lighter.", "Coordinates of k are in the reciprocal axes of the conventional cell.", "The remaining notes are on the crystal's structure and ground state.", "The gap in r²SCAN+rVV10 is typically 20 to 30% too narrow, by our tests."], "structure": {"cell": {"a": 3.998, "b": 5.418, "c": 5.529, "beta": 102.62}, "sites": [["Pt", "2a", 0, 0, 0], ["S", "4e", 0.1643, 0.1062, 0.639]], "relaxed_in": "r²SCAN+rVV10", "starting_structure": "a calculated one from the Alexandria database"}, "values": {"electron_mass_mₑ": 0.68, "electron_masses_by_direction_mₑ": {"at 15° from c": 0.52, "along b": 0.58, "at 15° from the normal to the bc plane": 1.3}, "electron_mass_within_layers_mₑ": 0.56, "electron_density_of_states_mass_mₑ": 2.0, "effective_density_of_conduction_states_at_300_K_per_cm3": 7.2e+19, "conduction_bottom_at": "near k = (0.26, 0.3, 0.41)", "distance_to_the_next_conduction_band_eV": 0.0, "hole_mass_mₑ": 0.66, "hole_masses_by_direction_mₑ": {"along b": 0.49, "at 6° from the normal to the ab plane": 0.54, "at 6° from a": 1.6}, "hole_mass_within_layers_mₑ": 0.53, "hole_density_of_states_mass_mₑ": 1.2, "effective_density_of_valence_states_at_300_K_per_cm3": 3.4e+19, "valence_top_at": "zone-boundary point k = (0.5, 0.5, 0)", "distance_to_the_next_valence_band_eV": 0.0}, "ground_state": {"method": "r²SCAN+rVV10", "program": "dft", "energy_above_hull_meV_per_atom": 65, "magnetic_order": "none"}, "notes_on_the_results": {"notes": ["Two bands meet at the valence top, to within 5 meV.", "The remaining notes are on the crystal's structure and ground state.", "The crystal lies 65 meV per atom above another structure of this formula, a measured one (COD 1541044) in space group P-3m1."]}, "run_times": {"this_property": ["r²SCAN+rVV10 single point with band energies, 2 runs (6 atoms, 72 k-points): 3 s (bands at 2 k-points) and 5 s (bands at 135 k-points) on 4 vCPUs (AMD EPYC).", "r²SCAN+rVV10 single point with band energies, 4 runs (6 atoms, 72 k-points): from 6 s (bands at 280 k-points) to 7 s (bands at 320 k-points) on 16 vCPUs (AMD EPYC), summing to 25 s.", "BoltzTraP2, band interpolation and Boltzmann transport (6 atoms, 4 bands, 637 irreducible k-points): 8 s on 4 vCPUs (AMD EPYC).", "Together these used 7.7 vCPU-minutes."]}}